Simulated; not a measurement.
{"formula": "La3AgAu", "space_group": "Cmcm", "property": "relaxed structure and formation energy", "method": {"name": "r²SCAN", "program": "dft", "known_error": "On alloys and other crystals with few anions or none in our tests, it missed measured formation enthalpies by 0.05 eV per atom and volumes by 1.5% on average. Its competing phases and elements may have used any of our builds. Put on one zero, their energies agreed within 0.13 meV per atom in nine of ten, but about one magnetic run in fifty ended in another state."}, "notes": ["A learned potential took the relaxation's first steps, and DFT finished it. No distortion of lower symmetry was looked for, except any that an order of spins or orbitals brings, so the crystal may be unstable against one.", "The values with spin–orbit coupling rest on a further run, with no atom moved and the spins started along c. All the others leave it out.", "The hull is built from a list of measured and predicted phases of these elements, in the same method. Most of those were relaxed by a learned potential and then loosely by DFT, which in a few left the potential's cell as it was.", "In our tests the cohesive energies of 22 transition metals missed by 0.4 eV per atom on average, and a compound carries its elements' errors in proportion.", "The states at the Fermi level are averaged over about 0.1 eV.", "A label such as La1 counts that element's sites, in the structure's order.", "The formation energy is relative to double hcp La, fcc Ag and fcc Au.", "Our list of phases has no other structure of this formula, so none was compared.", "r²SCAN can give a metal moments that are too large, or that the real one lacks, and can choose the wrong order."], "structure": {"cell": {"a": 5.4, "b": 20.344, "c": 5.405}, "sites": [["La", "4c", 0, 0.0679, 0.25], ["La", "4c", 0, 0.2494, 0.25], ["La", "4c", 0, 0.4314, 0.25], ["Ag", "4c", 0, 0.8447, 0.25], ["Au", "4c", 0, 0.6564, 0.25]], "relaxed_in": "r²SCAN", "before_relaxation": {"source": "a calculated one from the Alexandria database", "space_group": "Cmcm", "cell": {"a": 5.401, "b": 20.019, "c": 5.412}, "sites": [["La", "4c", 0, 0.0636, 0.25], ["La", "4c", 0, 0.2491, 0.25], ["La", "4c", 0, 0.4348, 0.25], ["Ag", "4c", 0, 0.8462, 0.25], ["Au", "4c", 0, 0.6563, 0.25]]}}, "values": {"formation_energy_eV_per_atom": -0.445, "energy_above_hull_meV_per_atom": 41, "cohesive_energy_eV_per_atom": 4.06, "band_gap_eV": 0.0, "states_at_fermi_level_per_eV_per_atom": 0.88, "unenhanced_sommerfeld_coefficient_mJ_per_K2_per_mol_of_atoms": 2.08, "density_g_per_cm3": 8.07, "volume_Å3_per_atom": 29.69, "magnetic_order": "antiferromagnetic", "kind_of_order_is_decided_in_this_method": true, "net_moment_μB_per_formula_unit": 0.0, "formation_energy_with_spin_orbit_eV_per_atom": -0.454, "band_gap_with_spin_orbit_eV": 0.0, "states_at_fermi_level_with_spin_orbit_per_eV_per_atom": 0.86, "dimensions_of_bonding": 3, "is_polar": false, "nearest_neighbours_Å": {"La–Ag": 3.22, "La–Au": 3.24}, "neighbours": {"La1": "2 Ag at 3.23 Å, 2 Au at 3.24 Å and 9 La at 3.69 to 3.87 Å", "La2": "4 Au (2 at 3.30 and 2 at 3.31 Å), 4 Ag (2 at 3.31 and 2 at 3.32 Å) and 6 La (1 at 3.69, 1 at 3.70 and 4 at 3.82 Å)", "La3": "2 Ag at 3.22 Å, 2 Au at 3.24 Å and 9 La at 3.70 to 3.89 Å", "Ag": "8 La at 3.22 to 3.32 Å", "Au": "8 La (4 at 3.24, 2 at 3.30 and 2 at 3.31 Å) [cube]"}, "shortest_distances_of_other_pairs_Å": {"Ag–Au": 3.82}, "lowest_mixture_of_other_formulas": [{"formula": "La2Au", "space_group": "Pnma", "share_of_atoms": 0.6, "formation_energy_eV_per_atom": -0.632, "structure_is_from": "the Materials Project"}, {"formula": "LaAg", "space_group": "Pnma", "share_of_atoms": 0.4, "formation_energy_eV_per_atom": -0.268, "structure_is_by_analogy": true}], "energy_above_that_mixture_meV_per_atom": 41}, "run_times": {"relaxation_and_ground_state": ["The learned potential PET-MAD, first guess at the structure, which DFT may not use (10 atoms): 11 s on 4 vCPUs (AMD EPYC).", "r²SCAN single point, 9 runs (10 atoms): from 19 s (160 k-points, light settings) to 1.7 min (160 k-points, spin-polarised, light settings) on 4 vCPUs (AMD EPYC), summing to 9.8 min.", "r²SCAN single point, 17 runs (spin-polarised): from 13 s (10 atoms, 192 k-points, light settings) to 1.7 min (20 atoms, 96 k-points, light settings) on 16 vCPUs (AMD EPYC), summing to 16 min.", "r²SCAN relaxation (10 atoms, 128 k-points, spin-polarised, 6 steps): 39 s on 16 vCPUs (AMD EPYC).", "r²SCAN single point with band energies (20 atoms, 160 k-points, bands at 96 k-points, spin-polarised): 1.9 min on 16 vCPUs (AMD EPYC).", "r²SCAN single point with density of states (20 atoms, 36 k-points, 288-point k-mesh for the density of states, spin-polarised): 61 s on 16 vCPUs (AMD EPYC).", "r²SCAN+SOC single point with density of states (20 atoms, 36 k-points, 288-point k-mesh for the density of states): 5.1 min on 16 vCPUs (AMD EPYC).", "Together these used 7.1 vCPU-hours."]}}